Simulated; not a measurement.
{"formula": "Pd5CuP", "space_group": "P4/mmm", "property": "plasma frequency and Fermi velocity", "method": {"name": "r²SCAN", "program": "The DFT code and BoltzTraP2 26.3.1", "known_error": "In our tests on 28 metals, its plasma frequencies missed the measured ones by 13% in the median and were mostly too high, most of all in the magnets Fe and FeSn, at 1.7 and 2.6 times the measured."}, "notes": ["BoltzTraP2 interpolated the bands from 192 irreducible k-points. The sums over the Fermi surface are at 300 K, without spin–orbit coupling. The plasma frequency is Drude's, unscreened. All electrons are taken to have one mean free path λ, which isn't calculated. Correlations that make electrons heavier are left out."], "structure": {"cell": {"a": 3.89, "c": 6.726}, "sites": [["Pd", "1a", 0, 0, 0], ["Pd", "4i", 0, 0.5, 0.2909], ["Cu", "1c", 0.5, 0.5, 0], ["P", "1b", 0, 0, 0.5]], "relaxed_in": "r²SCAN", "starting_structure": "a calculated one, made by putting other elements into a structure from the Materials Project or the Crystallography Open Database and relaxing it with the learned potential PET-OMat"}, "values": {"plasma_frequency_eV": 5.12, "rms_fermi_velocity_1e5_m_per_s": 5.9, "resistivity_times_mean_free_path_1e-16_ohm_m2": 11.7, "lowest_plasma_frequency_eV": 5.11, "highest_plasma_frequency_eV": 5.13, "resistivity_times_mean_free_path_along_best_axis_1e-16_ohm_m2": 10.9, "resistivity_times_mean_free_path_along_worst_axis_1e-16_ohm_m2": 12.2}, "ground_state": {"method": "r²SCAN", "program": "dft", "energy_above_hull_meV_per_atom": 11, "magnetic_order": "none"}, "notes_on_the_results": {"notes": ["The plasma frequency is 5.11 eV in the ab plane and 5.13 along c, with a root mean square of 5.12. On their own k-mesh, these sums have 0.42 states per eV and atom at the Fermi level.", "The resistivity times λ is 12.2 × 10⁻¹⁶ Ω m² in the ab plane and 10.9 along c, with a harmonic mean of 11.7."]}, "run_times": {"this_property": ["r²SCAN single point with band energies, 2 runs (7 atoms, 392 k-points): 12 s (bands at 84 k-points) and 15 s (bands at 192 k-points) on 4 vCPUs (AMD EPYC).", "r²SCAN single point with band energies (7 atoms, 392 k-points, bands at 320 k-points): 10 s on 16 vCPUs (AMD EPYC).", "BoltzTraP2, band interpolation and Boltzmann transport, 2 runs (7 atoms, 7 bands): 7 s (84 irreducible k-points) and 10 s (192 irreducible k-points) on 4 vCPUs (AMD EPYC).", "Together these used 5.6 vCPU-minutes."]}}